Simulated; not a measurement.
{"formula": "Li4BaCu3F12", "space_group": "Im-3", "property": "orbital make-up of the electronic states", "method": {"name": "r²SCAN+U (U = 3 eV on Cu), with Löwdin's projections of the states", "program": "our DFT code", "known_error": "In our tests on eleven compounds of Cr to Ni, VASP's U, which acts on other orbitals than our DFT code's, gave the d states 1 to 9 points more of the valence edge, in one made the lowest empty state another band's, and moved the d states' centre up by up to 0.4 eV and the anion's p down by up to 0.6 in the five where those were compared, while another choice of orbitals often changes a share by 10 to 60% of itself."}, "notes": ["Our DFT code projects the states on free atoms' orbitals, made orthogonal by Löwdin's method, and our own script averages over energy, so counts and shares are approximate.", "A shell's centre is the mean energy of the middle 80% of its filled states, over all its element's atoms, and its marks are the means around their 10% and 90% points. Its count includes its share of the bonds, so a formally empty shell has one too.", "What a shell has below the lowest energy that is counted, as in the 2s bands of N, O and F, is left out, so its count can be short.", "Energies are from the valence-band top, and states are counted down to −12 eV, or −17 for Ba 5p. A shell may have gaps between its marks, so its centre is a mean and needn't be a level. Weight in a distant band can pull a mark far out, and the centre too.", "The U lowers the filled states of the shell that it acts on and raises the empty ones, so these figures depend on its size.", "The shares of the highest filled and the lowest empty state are means over any states that are degenerate with them. Those within 0.3 eV can differ, since a flatter band nearby can outweigh that state.", "The rest of the states lies in shells that aren't named, such as most elements' outer s, or in no orbital, as between the atoms. Most metals' empty p shells aren't projected on, so their neighbours' counts and shares take in part of that weight.", "The empty d shell of Ba is projected on for the shares, and not for the counts.", "The d shell of Ba is wide enough to take in part of the neighbours' states, so its weight in the filled states can be too high.", "These states are calculated without spin–orbit coupling, which would split Ba 5p.", "The remaining notes are on the crystal's structure and ground state.", "In our tests on five chlorides and bromides, the gap in r²SCAN with a U was up to 1.5 eV too narrow. We have tested no fluoride, whose gap may be several eV too narrow.", "r²SCAN+U can choose the wrong magnetic order, or give one to a crystal that really has none."], "caution": "The crystal's structure or ground state is in some doubt; see the notes after the results.", "values": {"filled_shells": {"Ba 5p": {"electrons_per_atom": 5.9, "centre_eV": -8.81, "lower_mark_eV": -8.9, "upper_mark_eV": -6.5}, "Cu 3d": {"electrons_per_atom": 9.1, "centre_eV": -2.26, "lower_mark_eV": -4.5, "upper_mark_eV": -0.6}, "F 2p": {"electrons_per_atom": 5.8, "centre_eV": -2.16, "lower_mark_eV": -4.0, "upper_mark_eV": -0.8}}, "shares_within_0.3_eV_of_the_valence_band_top_percent": {"F 2p": 67, "Cu 3d": 31, "the rest": 2}, "shares_within_0.3_eV_of_the_conduction_band_bottom_percent": {"Cu 3d": 76, "F 2p": 21, "the rest": 3}, "shares_of_the_highest_filled_state_percent": {"F 2p": 71, "Cu 3d": 27, "the rest": 2}, "shares_of_the_lowest_empty_state_percent": {"Cu 3d": 76, "F 2p": 20, "Ba 5d": 1, "the rest": 3}, "other_spins_edge_below_the_valence_band_top_eV": 0.27, "other_spins_edge_above_the_conduction_band_bottom_eV": 2.88, "top_and_bottom_have_opposite_spins": true}, "structure": {"cell": {"a": 7.529}, "sites": [["Li", "8c", 0.25, 0.25, 0.25], ["Ba", "2a", 0, 0, 0], ["Cu", "6b", 0, 0.5, 0.5], ["F", "24g", 0, 0.1752, 0.3168]], "relaxed_in": "r²SCAN+U (U = 3 eV on Cu)", "starting_structure": "a calculated one from the Alexandria database"}, "ground_state": {"method": "r²SCAN+U", "program": "our DFT code", "energy_above_hull_meV_per_atom": 0, "magnetic_order": "ferromagnetic", "kind_of_order_is_decided_in_this_method": false}, "notes_on_the_results": {"notes": ["The highest energy at which Ba 5p holds most of the states is −8.77 eV, and the next band begins 3.40 eV above that.", "The remaining notes are on the crystal's structure and ground state.", "The magnetic order is undecided, since the lowest states are too close to rank with confidence.", "The electrons with a U may settle in several states, and this is the lowest that a search found in this cell."]}, "run_times": {"this_property": ["Our DFT code, r²SCAN+U single point with density of states, 2 runs (20 atoms, 5×5×5 k-mesh, 11×11×11 k-mesh for the density of states, spin-polarised): 24 to 35 s each on 16 vCPUs.", "Of these, the runs added for the analysis of the shells (methods run: r²SCAN+U) used 9.3 vCPU-minutes.", "Of these, the runs added for the analysis of the band edges (methods run: r²SCAN+U) used 6.4 vCPU-minutes.", "A calculation may also rest on runs that weren't added for it."]}}